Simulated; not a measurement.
{"formula": "Sr2CaPtO6", "space_group": "P2_1/c", "property": "dielectric response", "method": {"name": "PBEsol+U (U = 2.5 eV on Pt) perturbation theory, at 0 K", "program": "dft", "known_error": "In our tests of PBEsol on magnetic insulators, nearly all with a U, the electronic permittivity was typically 17% above the measured one (17 crystals, whose mean errors ran from 5 to 40%), and the static one typically 15% off, mostly too high, and at worst by about 43% (19, many measured at room temperature), but no tested crystal had a moment on a 4d or 5d metal."}, "notes": ["HSE06, or a U, can also open a gap in a crystal that is really a metal, and an insulator's response then doesn't apply to it.", "The remaining notes are on the crystal's structure and ground state.", "Without a U, r²SCAN can turn an insulating oxide or halide with moments into a metal.", "The magnetic orders were compared without spin–orbit coupling, which is strong on Pt, and can change which is lowest.", "r²SCAN can give a metal moments that are too large, or that the real one lacks, and can choose the wrong order."], "caution": "Some of these results are doubtful; see the notes after them.", "structure": {"cell": {"a": 5.76, "b": 5.857, "c": 9.974, "beta": 124.85}, "sites": [["Sr", "4e", 0.2597, 0.0439, 0.75], ["Ca", "2a", 0, 0, 0], ["Pt", "2d", 0.5, 0, 0.5], ["O", "4e", 0.1921, 0.0215, 0.2696], ["O", "4e", 0.2682, 0.6917, 0.0391], ["O", "4e", 0.3558, 0.229, 0.0436]], "relaxed_in": "r²SCAN", "starting_structure": "a calculated one from the Alexandria database"}, "values": {"static_permittivity": null, "electronic_permittivity": null, "ionic_permittivity": null, "refractive_index": null, "principal_refractive_indices": null, "birefringence": null, "reflectance_below_the_gap": null, "electronic_polarisability_Å3_per_formula_unit": null, "static_permittivity_tensor": null, "electronic_permittivity_tensor": null, "born_charges_e": null, "infrared_active_frequencies_cm-1": null, "permittivity_that_each_adds": null, "other_optical_frequencies_cm-1": null, "highest_polar_longitudinal_frequency_cm-1": null}, "ground_state": {"method": "r²SCAN", "program": "dft", "energy_above_hull_meV_per_atom": 26, "magnetic_order": "ferromagnetic"}, "notes_on_the_results": {"notes": ["No permittivity is given. In r²SCAN the gap is under 0.3 eV, so the crystal was relaxed again in PBEsol+U, with a U of 2.5 eV on Pt. These results are for that crystal, and the structure that is given is the one from which it began. The new cell is 1.4% smaller. In PBEsol+U the crystal has no gap, so it screens a steady field completely.", "The crystal has no gap in r²SCAN, and a separate run found one of 0.32 eV in HSE06. That gap is without spin–orbit coupling, which could narrow or close it.", "The remaining notes are on the crystal's structure and ground state.", "By the formula's charges, its Pt has four 5d electrons, and in an octahedron spin–orbit coupling usually leaves such an ion with no moment (J = 0). So the real crystal may well have no moments on Pt, and no order of them. In our tests K₂OsBr₆ and Ba₂YIrO₆ kept their moments even with the coupling, though both are really non-magnetic (Warzanowski et al., doi:10.1103/PhysRevB.108.125120, 2023; and Hammerath et al., arXiv:1707.06027, 2017)."]}, "run_times": {"this_property": ["PBEsol+U single point, 8 runs (20 atoms, spin-polarised): from 10 s (24 k-points, light settings) to 18 s (36 k-points) on 4 vCPUs, summing to 1.9 min.", "PBEsol+U single point (20 atoms, 350 k-points, spin-polarised): 37 s on 16 vCPUs (Intel Xeon).", "PBEsol+U search for the lowest filling of the orbitals, 2 runs (20 atoms, spin-polarised, light settings): 6 s (12 k-points) and 92 s (8 k-points) on 4 vCPUs (AMD EPYC).", "PBEsol+U relaxation (20 atoms, 150 k-points, spin-polarised, 5 steps): 28 s on 16 vCPUs (AMD EPYC).", "PBEsol+U single point with band energies, 2 runs (20 atoms, 350 k-points, spin-polarised): 30 s (bands at 15 k-points) and 50 s (bands at 226 k-points) on 16 vCPUs (AMD EPYC).", "Together these used 53 vCPU-minutes."]}}